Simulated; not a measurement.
{"formula": "Na2UPu2S6", "space_group": "C2/m", "property": "magnetic ground state among collinear orders", "method": {"name": "r²SCAN+rVV10", "program": "dft", "known_error": "On compounds of Ce, Yb and the actinides in our tests, it told rightly whether a magnet has a net moment or is an antiferromagnet in 29 of 41, and gave moments to 30 of 43 that have no magnetic order."}, "notes": ["The moments are spins alone, and a site's is that within a sphere whose radius is about 0.4 of its atom's shortest bond.", "A label such as S1 counts that element's sites, in the structure's order.", "The values with spin–orbit coupling rest on a further run, with no atom moved and the spins started along c. All the others leave it out. A small change in an actinide's spin doesn't show that the coupling matters little.", "A partly filled 5f shell has several states in r²SCAN, and a calculation can end in one that is up to 0.1 eV per atom above the lowest, with another gap and another ranking of the magnetic orders.", "The moments on uranium and plutonium are the spins alone, without the orbital moment, which opposes the spin and is usually as large or larger. The real moments on uranium and plutonium, and their order, may be quite different, or they may vanish. With five 5f electrons plutonium's real moment is about 1 μB at most, and with six it is zero, so a larger spin here doesn't mean a larger real moment.", "r²SCAN puts the filled 5f levels of uranium and plutonium too high and the empty ones too low, so the real gap may be much wider than r²SCAN's."], "caution": "Some of these results are doubtful; see the notes after them.", "values": {"magnetic_order": "ferromagnetic", "kind_of_order_is_decided_in_this_method": false, "net_moment_μB_per_formula_unit": 12.0, "magnetisation_T": 0.5, "site_moments_μB": {"U": 1.94, "Pu": 4.71, "S1": -0.07, "S2": -0.07}, "with_spin_orbit": {"sizes_of_spin_moments_μB": {"U": 1.82, "Pu": 4.53}, "net_spin_moment_μB_per_formula_unit": 11.6}, "without_it_on_the_same_k_points": {"sizes_of_spin_moments_μB": {"U": 1.94, "Pu": 4.71}, "net_spin_moment_μB_per_formula_unit": 12.0}}, "structure": {"cell": {"a": 7.059, "b": 12.153, "c": 6.864, "beta": 109.84}, "sites": [["Na", "4g", 0, 0.1698, 0], ["U", "2c", 0, 0, 0.5], ["Pu", "4h", 0, 0.3364, 0.5], ["S", "4i", 0.2461, 0, 0.2706], ["S", "8j", 0.2355, 0.1644, 0.7251]], "relaxed_in": "r²SCAN+rVV10", "starting_structure": "a calculated one from the Alexandria database"}, "ground_state": {"method": "r²SCAN+rVV10", "program": "dft", "energy_above_hull_meV_per_atom": 63}, "notes_on_the_results": {"notes": ["By their coarse meshes of k-points, the list's energies can be several meV off.", "The magnetic order is undecided, since the lowest states are too close to rank with confidence. One of them has opposed spins and no net moment, and the values are for another.", "This is the lowest state found from 16 collinear starts. The list's distances and energies, per U or Pu atom, are from rougher runs with fewer k-points, on the structure relaxed from parallel spins. The gap depends on the order: in r²SCAN+rVV10 and on the same k-points, another state, with opposed spins and no net moment, has a gap that is 0.50 eV wider. The list leaves out further states, from +6.9 up."]}}